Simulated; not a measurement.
{"material": "amorphous SiO₂/largely crystalline HfO₂ with an oxide layer of 75% Dy and 25% Ce", "family": "dipole layers between amorphous silica and largely crystalline hafnia", "design": {"dopant": "Ce", "codopant": "Dy", "share": 75}, "added_cations_1e14_per_cm2": {"Ce": 1.81, "Dy": 5.44}, "method": "Learned potentials made this structure. NEP89 quenched the two films, and PET-MAD relaxed them, and then, with every mass set to 25 u, melted the middle of the stack at 5000 K, held it at 3200 K for 4.5 ps, cooled it to 1400 K in 9 ps and then to 100 K, and relaxed it. r²SCAN in our DFT code at 500 eV (PAW, Γ point, dipole correction) then relaxed it for up to 12 steps, towards 0.12 eV/Å. Atoms tagged 0 stayed where the potentials put them, and those tagged 2 moved as one body. The undoped stacks' and crystalline oxides' values were calculated beforehand in our DFT code, with the same PAW files. A threshold shift is the vacuum step of a blank, which is the same stack with a layer of HfO₂, less this stack's. The learned potential is poor for open 4f shells, so it melted Y in place of Dy, and only the DFT relaxation tells the two apart. There Dy is trivalent, with its 4f electrons held in the core, so their levels are left out of the gap.", "check_against_measurements": "This method missed its check: for six elements, differences between mean shifts were 0.32 V off, where 0.25 was allowed and predicting no change gives 0.44. That supports a large change's direction, and not its size. The other quantities are unchecked. No measured shift was compared for Ce. Measured with Dy alone, in other stacks: about −0.25 V from a 1 nm cap, of which an unknown share reached the interface (Van Elshocht et al., Journal of Vacuum Science and Technology B 27, 209, 2009).", "limits": "There is no silicon channel, gate metal or fixed charge, and the layer was put at the interface by hand. The potentials have no explicit long-range electrostatics. PET-MAD's energies favour large dipoles more than r²SCAN's do, so it probably exaggerates differences between layers. The slab's free faces can set its gap. The melt's height is fixed by an assumed volume for each oxide, which the added thickness mostly repeats.", "note": "This is one small glass. Its step scatters from glass to glass by 0.6 to 1.2 V, depending on the layer, so only the mean of many is a prediction. A state's shares are as our DFT code divides it among the atoms, and another division would give other shares.", "caution": "Some of these results are doubtful; see the notes after them.", "zero_of_the_shifts": "The blank only adds HfO₂ to HfO₂, which should shift nothing, yet its vacuum step lies 0.26 ± 0.05 V from that of the stack with no layer, for an unknown cause. So the zero of these shifts is unsure by about that much, and those from the blank were mostly more negative than the measured ones.", "threshold_shift_of_all_cells_V": {"mean": -0.515, "standard_error": 0.065, "cells": 123, "mean_from_the_stack_with_no_layer": -0.246}, "r2SCAN": {"vacuum_step_hafnia_less_silica_eV": -1.932, "slab_gap_eV": 0.772, "highest_filled_state_shares": {"O": 0.95, "Si": 0.03, "Hf": 0.0, "Dy": 0.02, "Ce": 0.0}, "lowest_empty_state_shares": {"O": 0.04, "Si": 0.0, "Hf": 0.0, "Dy": 0.0, "Ce": 0.95}, "threshold_shift_V": 0.412, "largest_force_left_eV_per_angstrom": 0.107, "dopants": {"Ce": {"effective_coordination_number": 4.99, "oxygen_bond_angstrom": 2.229, "share_of_its_oxygens_on_Si": 0.2, "share_of_its_oxygens_on_Hf": 0.7}, "Dy": {"effective_coordination_number": 4.66, "oxygen_bond_angstrom": 2.235, "share_of_its_oxygens_on_Si": 0.69, "share_of_its_oxygens_on_Hf": 0.31}}, "Si_O_Si_bridges": 40, "oxygens_on_one_Si": 16, "O_O_bonds": 0}, "structure_from_the_learned_potentials": {"cell_angstrom": [10.5, 10.5, 29.0], "elements": "O Si O Si O O O Si O O Si Si O O Si Si O Si O Si O O O O O O Si O O Si Si O Si O O O O O O O O O Si O Si Si Si Si O O O O O O O O Si Si O O O O Si Si O O Si O O O O Si O O Hf O Hf O O O O O O O Hf Hf O Hf O O O O O O O O O O O Hf O Hf O O O Hf Hf O Hf O Hf O O O O Hf O O O O O Hf Hf Hf O Hf O Hf O O O O O Hf Hf O Hf Hf Hf O Hf O Hf O O O Dy O O Dy Dy O O Dy Ce O O Dy O Dy Ce O O O O", "tags": "100110101110011100010110001110011100100000011001011110001000101100111110121121111111111222122111222222212111222122212121222111112221211222211122111111111111111111111", "positions_angstrom": [[7.367, 10.462, 10.34], [8.084, 5.656, 6.452], [2.458, 1.23, 7.648], [2.078, 0.886, 11.754], [4.248, 6.471, 9.845], [4.621, 7.228, 5.357], [2.44, 3.334, 9.62], [8.967, 0.831, 7.036], [4.255, 8.058, 12.203], [5.983, 8.386, 10.458], [2.9, 3.653, 11.115], [7.81, 8.662, 6.653], [7.625, 8.585, 8.286], [8.251, 6.297, 10.596], [5.03, 7.205, 11.074], [6.715, 9.322, 9.377], [8.011, 5.58, 8.08], [2.859, 3.557, 5.619], [8.404, 7.239, 6.125], [7.31, 5.352, 11.538], [5.014, 1.647, 7.094], [7.724, 9.813, 12.736], [1.257, 0.466, 13.106], [6.356, 9.006, 6.021], [0.539, 3.223, 7.816], [4.599, 8.04, 7.82], [5.884, 2.878, 10.967], [9.686, 4.27, 10.06], [8.026, 2.71, 15.288], [5.016, 5.669, 5.771], [3.93, 6.607, 8.246], [9.106, 1.438, 11.769], [1.198, 7.387, 9.084], [1.76, 7.058, 13.322], [9.648, 1.973, 6.087], [4.716, 5.544, 7.349], [1.25, 0.658, 10.345], [10.43, 6.488, 8.804], [6.643, 5.344, 5.687], [5.637, 10.237, 8.61], [2.336, 6.854, 8.004], [2.965, 3.714, 7.23], [6.07, 1.26, 8.241], [6.954, 4.032, 10.644], [6.196, 9.181, 15.445], [10.417, 3.417, 6.298], [4.815, 8.59, 6.291], [8.569, 10.457, 11.544], [9.85, 0.458, 8.33], [9.704, 9.599, 10.709], [0.182, 5.365, 12.613], [2.096, 2.536, 11.949], [1.488, 7.147, 10.675], [3.967, 4.629, 5.024], [7.546, 1.38, 7.594], [0.984, 8.976, 8.896], [1.106, 1.462, 14.434], [3.644, 0.997, 6.506], [3.87, 9.921, 6.076], [9.304, 4.615, 6.067], [4.478, 3.61, 11.264], [1.226, 3.705, 5.315], [9.13, 5.592, 9.352], [1.373, 6.229, 11.98], [8.76, 9.914, 6.248], [3.258, 1.998, 5.259], [0.172, 10.216, 9.554], [0.552, 2.956, 14.021], [5.768, 2.094, 9.572], [2.552, 5.072, 11.824], [3.562, 0.316, 11.757], [2.073, 2.758, 8.182], [9.857, 10.358, 18.061], [3.249, 9.151, 22.154], [8.536, 3.843, 18.813], [8.421, 7.751, 20.266], [1.497, 8.037, 22.44], [3.384, 7.836, 18.262], [1.46, 7.746, 20.277], [5.108, 2.579, 20.16], [8.542, 10.462, 20.182], [1.676, 5.291, 19.617], [3.471, 0.147, 18.065], [5.394, 4.506, 16.108], [3.258, 1.404, 19.776], [3.2, 6.579, 19.846], [4.902, 0.071, 20.179], [10.248, 0.124, 23.543], [8.496, 4.222, 23.969], [4.995, 4.221, 23.976], [3.259, 2.876, 18.325], [8.499, 1.416, 23.918], [1.499, 9.476, 23.967], [1.499, 0.065, 19.648], [8.479, 5.286, 20.231], [1.643, 4.403, 16.52], [10.247, 9.151, 22.153], [8.496, 9.473, 23.969], [4.997, 6.664, 23.919], [3.249, 5.371, 23.545], [10.244, 1.374, 21.958], [3.249, 0.12, 23.546], [1.494, 6.665, 23.912], [8.524, 2.516, 20.363], [1.493, 1.417, 23.915], [10.248, 1.108, 19.813], [10.284, 6.453, 19.774], [10.112, 7.806, 18.265], [6.747, 0.122, 23.545], [3.25, 3.902, 22.154], [8.496, 2.786, 22.443], [6.642, 7.672, 18.281], [6.743, 3.902, 22.155], [3.249, 1.374, 21.963], [4.998, 9.472, 23.972], [1.321, 3.776, 18.293], [6.742, 6.625, 21.963], [5.072, 9.235, 16.682], [6.745, 9.153, 22.153], [7.627, 9.693, 15.918], [10.247, 6.624, 21.959], [8.496, 8.037, 22.443], [6.746, 5.37, 23.547], [5.002, 9.175, 18.752], [5.028, 7.714, 20.333], [8.408, 9.029, 18.694], [0.172, 0.748, 15.513], [3.91, 0.544, 16.061], [1.5, 4.223, 23.969], [3.248, 6.625, 21.961], [5.001, 1.415, 23.921], [7.084, 2.376, 18.254], [8.498, 6.662, 23.913], [5.296, 3.456, 17.848], [6.704, 6.317, 19.785], [10.248, 3.9, 22.154], [4.997, 8.034, 22.444], [1.499, 2.786, 22.441], [10.248, 5.371, 23.542], [5.901, 7.67, 14.947], [6.751, 1.168, 19.899], [1.453, 2.516, 20.266], [4.996, 2.784, 22.445], [6.746, 1.376, 21.961], [5.189, 1.947, 16.461], [4.652, 5.449, 18.932], [5.075, 6.532, 16.697], [7.838, 4.648, 12.912], [6.748, 10.219, 18.471], [9.683, 3.438, 12.105], [1.67, 4.832, 14.512], [3.348, 6.443, 15.33], [10.134, 2.466, 18.246], [8.764, 1.048, 16.312], [3.344, 8.166, 14.232], [2.42, 9.381, 15.9], [5.938, 6.143, 11.874], [5.63, 10.283, 12.21], [10.094, 5.021, 18.308], [6.46, 3.432, 14.345], [1.428, 9.219, 17.887], [5.208, 10.187, 14.471], [6.146, 2.035, 12.335], [6.912, 4.91, 18.275], [2.629, 1.659, 15.045]]}, "structure_after_r2SCAN": {"cell_angstrom": [10.5, 10.5, 29.0], "elements": "O Si O Si O O O Si O O Si Si O O Si Si O Si O Si O O O O O O Si O O Si Si O Si O O O O O O O O O Si O Si Si Si Si O O O O O O O O Si Si O O O O Si Si O O Si O O O O Si O O Hf O Hf O O O O O O O Hf Hf O Hf O O O O O O O O O O O Hf O Hf O O O Hf Hf O Hf O Hf O O O O Hf O O O O O Hf Hf Hf O Hf O Hf O O O O O Hf Hf O Hf Hf Hf O Hf O Hf O O O Dy O O Dy Dy O O Dy Ce O O Dy O Dy Ce O O O O", "tags": "100110101110011100010110001110011100100000011001011110001000101100111110121121111111111222122111222222212111222122212121222111112221211222211122111111111111111111111", "positions_angstrom": [[7.396, 10.451, 10.331], [8.084, 5.656, 6.452], [2.458, 1.23, 7.648], [2.129, 0.893, 11.622], [4.26, 6.438, 9.832], [4.621, 7.228, 5.357], [2.454, 3.38, 9.602], [8.967, 0.831, 7.036], [4.225, 8.072, 12.096], [6.003, 8.374, 10.426], [2.939, 3.671, 11.088], [7.81, 8.662, 6.653], [7.625, 8.585, 8.286], [8.267, 6.305, 10.587], [5.048, 7.197, 11.027], [6.728, 9.33, 9.359], [8.011, 5.58, 8.08], [2.859, 3.557, 5.619], [8.404, 7.239, 6.125], [7.315, 5.359, 11.509], [5.014, 1.647, 7.094], [7.725, 9.793, 12.725], [1.313, 0.411, 12.947], [6.356, 9.006, 6.021], [0.539, 3.223, 7.816], [4.599, 8.04, 7.82], [5.893, 2.901, 10.93], [9.668, 4.253, 10.025], [8.137, 2.684, 15.152], [5.016, 5.669, 5.771], [3.93, 6.607, 8.246], [9.102, 1.418, 11.794], [1.197, 7.391, 9.064], [1.756, 7.033, 13.292], [9.648, 1.973, 6.087], [4.716, 5.544, 7.349], [1.25, 0.727, 10.246], [10.43, 6.488, 8.804], [6.643, 5.344, 5.687], [5.637, 10.237, 8.61], [2.336, 6.854, 8.004], [2.965, 3.714, 7.23], [6.07, 1.26, 8.241], [6.956, 4.054, 10.593], [6.262, 9.073, 15.236], [10.417, 3.417, 6.298], [4.815, 8.59, 6.291], [8.594, 10.436, 11.549], [9.85, 0.458, 8.33], [9.744, 9.605, 10.716], [0.183, 5.348, 12.542], [2.194, 2.522, 11.916], [1.512, 7.154, 10.648], [3.967, 4.629, 5.024], [7.546, 1.38, 7.594], [0.984, 8.976, 8.896], [1.144, 1.406, 14.262], [3.644, 0.997, 6.506], [3.87, 9.921, 6.076], [9.304, 4.615, 6.067], [4.514, 3.664, 11.252], [1.226, 3.705, 5.315], [9.131, 5.591, 9.338], [1.367, 6.23, 11.936], [8.76, 9.914, 6.248], [3.258, 1.998, 5.259], [0.177, 10.224, 9.533], [0.585, 2.904, 13.894], [5.756, 2.089, 9.566], [2.565, 5.076, 11.81], [3.603, 0.318, 11.55], [2.073, 2.758, 8.182], [9.902, 10.227, 17.811], [3.257, 9.051, 21.865], [8.534, 3.738, 18.524], [8.423, 7.646, 19.968], [1.504, 7.937, 22.15], [3.383, 7.731, 17.992], [1.465, 7.657, 19.971], [5.126, 2.488, 19.863], [8.551, 10.349, 19.887], [1.674, 5.189, 19.363], [3.512, 0.044, 17.816], [5.436, 4.399, 15.886], [3.265, 1.295, 19.503], [3.206, 6.467, 19.566], [4.902, -0.027, 19.934], [10.255, 0.024, 23.253], [8.504, 4.121, 23.679], [5.002, 4.121, 23.687], [3.264, 2.757, 18.059], [8.506, 1.315, 23.628], [1.507, 9.375, 23.677], [1.524, -0.029, 19.372], [8.494, 5.175, 19.955], [1.703, 4.363, 16.346], [10.254, 9.051, 21.864], [8.503, 9.373, 23.679], [5.004, 6.564, 23.63], [3.256, 5.271, 23.255], [10.252, 1.274, 21.669], [3.257, 0.02, 23.256], [1.502, 6.565, 23.622], [8.539, 2.411, 20.075], [1.5, 1.317, 23.626], [10.249, 0.998, 19.532], [10.29, 6.341, 19.488], [10.123, 7.68, 17.973], [6.755, 0.022, 23.256], [3.257, 3.801, 21.864], [8.503, 2.686, 22.153], [6.654, 7.55, 18.008], [6.751, 3.802, 21.866], [3.256, 1.274, 21.673], [5.005, 9.372, 23.683], [1.318, 3.661, 18.059], [6.749, 6.525, 21.674], [5.079, 9.104, 16.429], [6.752, 9.053, 21.863], [7.671, 9.566, 15.808], [10.254, 6.523, 21.669], [8.503, 7.936, 22.153], [6.753, 5.27, 23.257], [4.996, 9.073, 18.502], [5.036, 7.61, 20.054], [8.411, 8.919, 18.38], [0.215, 0.66, 15.322], [3.971, 0.464, 15.834], [1.507, 4.123, 23.679], [3.256, 6.524, 21.672], [5.008, 1.315, 23.632], [7.094, 2.255, 17.985], [8.506, 6.562, 23.623], [5.297, 3.34, 17.627], [6.735, 6.221, 19.526], [10.256, 3.799, 21.864], [5.004, 7.934, 22.154], [1.506, 2.685, 22.152], [10.256, 5.271, 23.252], [5.989, 7.561, 14.739], [6.764, 1.053, 19.622], [1.452, 2.414, 19.984], [5.004, 2.684, 22.156], [6.753, 1.276, 21.672], [5.237, 1.876, 16.181], [4.64, 5.332, 18.666], [5.178, 6.406, 16.494], [7.835, 4.62, 12.863], [6.73, 10.095, 18.234], [9.666, 3.429, 12.056], [1.724, 4.776, 14.34], [3.442, 6.289, 15.139], [10.127, 2.341, 17.951], [8.821, 0.974, 16.112], [3.417, 8.059, 14.124], [2.438, 9.32, 15.7], [5.95, 6.158, 11.855], [5.639, 10.283, 12.054], [10.099, 4.903, 18.046], [6.495, 3.313, 14.233], [1.437, 9.091, 17.642], [5.27, 10.094, 14.281], [6.154, 2.018, 12.271], [6.9, 4.806, 18.026], [2.667, 1.589, 14.876]]}, "notes_on_the_results": {"known_limit": "Where our DFT code holds a lanthanide's 4f shell in the core, it uses pslibrary's PAW files with an added f projector. That projector was set by agreement with VASP, so a repeat in VASP isn't wholly independent. "}, "run_times": ["melt and quench of 2 cells with the learned potential PET-MAD, 64 runs (165 atoms): 2,135 to 6,013 s each on 4 vCPUs (AMD EPYC, Intel Xeon).", "r²SCAN relaxation in our DFT code, 128 runs (165 atoms): 300 to 4,334 s each on 16 vCPUs (AMD EPYC, Intel Xeon).", "HSE06 single point in our DFT code, 4 runs (165 atoms): 596 to 1,143 s each on 16 vCPUs (AMD EPYC, Intel Xeon)."]}